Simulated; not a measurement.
{"series": "Ni in the voids of amorphous equal alloys of Ru", "what_changes": "the other metal", "about": "These values are gathered from the members' own records, and the series may have further members that aren't given here. A pair of members is compared in the methods that have both. The methods disagree on it if two put it in opposite orders, each by more than any stated margin, and it's otherwise too close to tell if one is within that margin. Signs are counted likewise. A percentage is null where the mean size is within the margin. Agreement between methods doesn't show that they're right.", "quantities": [{"quantity": "the mean solution energy of an extra atom that was put into a void, against its element, in eV", "methods_and_checks": ["Plane-wave PAW DFT, on paths that a learned potential proposed, in cells of 100 to 120 atoms that learned potentials quenched. The other methods are single points on them, and PBEsol's and RPBE's are scaled to their own volumes. This missed its check. In 16 scored cases in glasses of metals alone, the main method's mean barrier was on average 48% from the measured activation energy of diffusion (Hahn et al., 1987; Dörner and Mehrer, 1991; Sharma et al., 1994; Faupel et al., 2003; Rigoni et al., 2024), and too low in all, where our mark was 20%. So these single hops' barriers and rates shouldn't be taken for those of long-range diffusion. Changes between guests in one glass were off by a mean of 0.18 eV, or 65% of their measured size, and 8 of the 8 over 0.3 eV had the right sign. Ag's mean barrier in CuZr was 32% over a doubtful measurement that we had set aside beforehand. No solution energy was checked. Sites differ, so in nitrides and carbides a case's mean solution energy has a standard error of about 0.24 eV (34% of its typical size), and its mean barrier one of 0.23 eV (18%). In other hosts those are 0.16 eV (26%) and 0.18 eV (16%)."]}, {"quantity": "the mean barrier of the lowest single hop that was found from where it came to rest, in eV", "methods_and_checks": ["Plane-wave PAW DFT, on paths that a learned potential proposed, in cells of 100 to 120 atoms that learned potentials quenched. The other methods are single points on them, and PBEsol's and RPBE's are scaled to their own volumes. This missed its check. In 16 scored cases in glasses of metals alone, the main method's mean barrier was on average 48% from the measured activation energy of diffusion (Hahn et al., 1987; Dörner and Mehrer, 1991; Sharma et al., 1994; Faupel et al., 2003; Rigoni et al., 2024), and too low in all, where our mark was 20%. So these single hops' barriers and rates shouldn't be taken for those of long-range diffusion. Changes between guests in one glass were off by a mean of 0.18 eV, or 65% of their measured size, and 8 of the 8 over 0.3 eV had the right sign. Ag's mean barrier in CuZr was 32% over a doubtful measurement that we had set aside beforehand. No solution energy was checked. Sites differ, so in nitrides and carbides a case's mean solution energy has a standard error of about 0.24 eV (34% of its typical size), and its mean barrier one of 0.23 eV (18%). In other hosts those are 0.16 eV (26%) and 0.18 eV (16%)."], "members": [{"member": "amorphous Ru₅₀Ti₅₀"}, {"member": "amorphous Ru₅₀Zr₅₀"}, {"member": "amorphous Ru₅₀Ta₅₀"}]}, {"quantity": "the mean energy at that hop's top, against the guest's element, in eV", "methods_and_checks": ["Plane-wave PAW DFT, on paths that a learned potential proposed, in cells of 100 to 120 atoms that learned potentials quenched. The other methods are single points on them, and PBEsol's and RPBE's are scaled to their own volumes. This missed its check. In 16 scored cases in glasses of metals alone, the main method's mean barrier was on average 48% from the measured activation energy of diffusion (Hahn et al., 1987; Dörner and Mehrer, 1991; Sharma et al., 1994; Faupel et al., 2003; Rigoni et al., 2024), and too low in all, where our mark was 20%. So these single hops' barriers and rates shouldn't be taken for those of long-range diffusion. Changes between guests in one glass were off by a mean of 0.18 eV, or 65% of their measured size, and 8 of the 8 over 0.3 eV had the right sign. Ag's mean barrier in CuZr was 32% over a doubtful measurement that we had set aside beforehand. No solution energy was checked. Sites differ, so in nitrides and carbides a case's mean solution energy has a standard error of about 0.24 eV (34% of its typical size), and its mean barrier one of 0.23 eV (18%). In other hosts those are 0.16 eV (26%) and 0.18 eV (16%)."], "members": [{"member": "amorphous Ru₅₀Ti₅₀"}, {"member": "amorphous Ru₅₀Zr₅₀"}, {"member": "amorphous Ru₅₀Ta₅₀"}]}]}